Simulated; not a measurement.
{"material": "amorphous SiO₂/largely crystalline HfO₂ with an oxide layer of 75% P and 25% Zr", "family": "dipole layers between amorphous silica and largely crystalline hafnia", "design": {"dopant": "Zr", "codopant": "P", "share": 75}, "added_cations_1e14_per_cm2": {"P": 5.44, "Zr": 1.81}, "method": "Learned potentials made this structure. NEP89 quenched the two films, and PET-MAD relaxed them, and then, with every mass set to 25 u, melted the middle of the stack at 5000 K, held it at 3200 K for 4.5 ps, cooled it to 1400 K in 9 ps and then to 100 K, and relaxed it. r²SCAN at 500 eV (PAW, Γ point, dipole correction) then relaxed it for up to 12 steps, towards 0.12 eV/Å. Atoms tagged 0 stayed where the potentials put them, and those tagged 2 moved as one body. The undoped stacks' and crystalline oxides' values were calculated beforehand in the DFT code, with the same PAW files. A threshold shift is the vacuum step of a blank, which is the same stack with a layer of HfO₂, less this stack's. In trials with P alone, no chain of bonds joined the silica to the hafnia in 3 of 16 cells. The shift of such a cell is that of two separate faces with the oxide between them, and not of a bonded gate stack.", "check_against_measurements": "This method missed its check: for six elements, differences between mean shifts were 0.32 V off, where 0.25 was allowed and predicting no change gives 0.44. That supports a large change's direction, and not its size. The other quantities are unchecked. No measured shift was compared for P. No measured shift was compared for Zr.", "limits": "There is no silicon channel, gate metal or fixed charge, and the layer was put at the interface by hand. The potentials have no explicit long-range electrostatics. PET-MAD's energies favour large dipoles more than r²SCAN's do, so it probably exaggerates differences between layers. The slab's free faces can set its gap. The melt's height is fixed by an assumed volume for each oxide, which the added thickness mostly repeats.", "note": "This is one small glass. Its step scatters from glass to glass by 0.6 to 1.2 V, depending on the layer, so only the mean of many is a prediction. A state's shares are as the DFT code divides it among the atoms, and another division would give other shares.", "zero_of_the_shifts": "The blank only adds HfO₂ to HfO₂, which should shift nothing, yet its vacuum step lies 0.26 ± 0.05 V from that of the stack with no layer, for an unknown cause. So the zero of these shifts is unsure by about that much, and those from the blank were mostly more negative than the measured ones.", "threshold_shift_of_all_cells_V": {"mean": -0.471, "standard_error": 0.108, "cells": 128, "mean_from_the_stack_with_no_layer": -0.206}, "r2SCAN": {"vacuum_step_hafnia_less_silica_eV": -2.34, "slab_gap_eV": 3.208, "highest_filled_state_shares": {"O": 0.94, "Si": 0.0, "Hf": 0.01, "P": 0.03, "Zr": 0.01}, "lowest_empty_state_shares": {"O": 0.4, "Si": 0.0, "Hf": 0.6, "P": 0.0, "Zr": 0.0}, "threshold_shift_V": 1.074, "largest_force_left_eV_per_angstrom": 0.113, "dopants": {"P": {"effective_coordination_number": 3.83, "oxygen_bond_angstrom": 1.534, "share_of_its_oxygens_on_Si": 0.27, "share_of_its_oxygens_on_Hf": 0.45}, "Zr": {"effective_coordination_number": 5.01, "oxygen_bond_angstrom": 2.057, "share_of_its_oxygens_on_Si": 0.4, "share_of_its_oxygens_on_Hf": 0.4}}, "Si_O_Si_bridges": 43, "oxygens_on_one_Si": 11, "O_O_bonds": 0}, "structure_from_the_learned_potentials": {"cell_angstrom": [10.5, 10.5, 30.0], "elements": "O O Si O O O O O O Si Si O Si Si Si O O O Si O O O Si O O O Si Si O O Si O O O Si O Si O O Si O O O O O Si O Si O Si Si O O Si Si Si O O O O O Si O O O O Si Si O O O O Hf O O Hf Hf O O Hf O O O Hf O O O O O O O O O Hf O O O Hf Hf O O Hf O Hf O O Hf O Hf O Hf O O O Hf O Hf Hf O O O O O Hf Hf O Hf Hf Hf Hf O O O O O O Hf O O O O Hf O O O O O O O P O O O P O O O O O Zr P O P O O O O Zr P P O", "tags": "011110111000001011111011111000010110111000100010011000110110111011010101211221211111222112112222112221111222212121111222221121121111112211222222111111111111111111111111111", "positions_angstrom": [[4.499, 5.243, 8.008], [1.921, 2.462, 9.706], [2.889, 2.726, 14.391], [1.853, 7.938, 11.218], [0.797, 9.205, 9.146], [5.368, 9.921, 7.838], [5.93, 4.072, 9.743], [9.41, 0.549, 9.403], [10.132, 6.543, 10.579], [0.792, 3.009, 8.659], [7.914, 2.068, 6.384], [8.447, 5.785, 8.518], [2.76, 0.124, 5.644], [0.438, 2.083, 5.874], [8.729, 6.803, 9.772], [2.792, 8.955, 5.231], [1.443, 5.876, 12.474], [8.807, 8.321, 9.115], [0.564, 7.054, 11.822], [7.591, 6.732, 10.943], [9.842, 9.329, 11.272], [0.823, 3.657, 5.489], [1.973, 9.252, 10.272], [1.777, 0.039, 11.193], [6.346, 9.018, 10.95], [6.016, 1.492, 9.793], [0.798, 0.583, 14.635], [3.788, 9.513, 8.032], [1.086, 4.467, 7.94], [6.609, 2.054, 5.379], [2.963, 7.455, 6.062], [5.406, 6.811, 9.721], [4.731, 3.863, 5.754], [4.264, 1.88, 14.08], [4.829, 5.321, 9.546], [4.02, 1.155, 5.226], [1.702, 1.645, 11.105], [10.247, 7.756, 13.067], [5.585, 0.342, 12.481], [8.201, 5.135, 7.061], [9.337, 1.757, 5.631], [6.716, 5.608, 6.492], [0.107, 1.878, 11.529], [8.079, 3.522, 7.088], [2.84, 0.066, 7.263], [6.01, 0.874, 8.254], [5.641, 2.819, 11.854], [5.057, 2.26, 5.912], [9.622, 5.495, 6.29], [9.247, 1.813, 10.504], [4.637, 1.639, 12.528], [3.342, 8.028, 7.539], [1.396, 0.926, 5.184], [5.08, 5.308, 6.479], [9.492, 9.192, 12.852], [6.098, 7.408, 11.086], [7.493, 1.018, 7.575], [10.246, 10.364, 13.697], [3.205, 1.928, 11.791], [1.676, 6.366, 6.078], [3.656, 5.001, 10.597], [6.998, 10.172, 11.938], [9.891, 2.994, 9.438], [4.261, 6.503, 5.681], [3.438, 9.463, 9.608], [8.051, 0.802, 11.451], [0.707, 5.04, 6.428], [9.774, 9.51, 9.67], [0.707, 1.94, 7.456], [1.55, 1.847, 13.964], [5.08, 1.998, 7.525], [7.627, 1.255, 16.013], [9.08, 4.682, 23.277], [7.486, 3.866, 19.268], [3.577, 5.302, 17.343], [3.829, 2.095, 24.383], [7.329, 2.096, 24.385], [5.82, 9.8, 21.161], [5.578, 6.044, 24.758], [5.726, 10.296, 19.128], [2.2, 4.111, 21.203], [5.598, 7.204, 21.42], [0.57, 0.914, 18.562], [4.333, 7.092, 17.744], [0.325, 8.818, 23.001], [9.081, 3.24, 24.807], [3.828, 8.818, 22.998], [6.092, 6.516, 17.052], [7.908, 3.005, 10.633], [3.833, 6.096, 22.799], [8.262, 9.247, 15.513], [7.047, 1.316, 19.391], [7.323, 8.816, 23.0], [9.073, 9.93, 23.284], [7.327, 6.098, 22.799], [9.074, 0.796, 24.757], [9.107, 9.19, 21.276], [2.197, 10.445, 19.473], [5.576, 9.934, 23.287], [7.333, 3.567, 22.991], [2.078, 3.237, 24.8], [0.271, 2.914, 20.842], [3.362, 3.398, 19.106], [7.263, 8.096, 20.903], [0.373, 4.353, 19.248], [0.329, 6.098, 22.798], [5.581, 4.684, 23.276], [5.577, 0.799, 24.764], [0.325, 7.341, 24.387], [5.301, 1.84, 17.662], [3.827, 7.342, 24.387], [6.677, 8.479, 19.144], [9.073, 8.486, 24.812], [4.123, 6.22, 19.582], [9.034, 5.206, 19.087], [2.015, 9.31, 21.166], [3.785, 7.723, 20.94], [0.327, 2.094, 24.381], [2.076, 6.042, 24.754], [3.831, 3.566, 22.989], [2.077, 0.795, 24.754], [0.325, 0.847, 22.798], [6.451, 9.956, 17.187], [7.521, 2.635, 20.882], [7.323, 7.342, 24.388], [0.558, 8.654, 19.076], [0.163, 7.906, 21.027], [2.076, 9.929, 23.282], [3.691, 2.499, 20.933], [4.109, 3.359, 17.236], [3.99, 0.813, 19.783], [9.295, 1.72, 20.808], [1.895, 6.744, 20.716], [0.163, 1.024, 16.076], [3.834, 0.847, 22.8], [2.076, 8.485, 24.81], [2.364, 5.205, 19.372], [9.076, 4.258, 21.164], [7.324, 0.848, 22.801], [0.329, 3.567, 22.987], [5.574, 8.488, 24.816], [2.08, 4.681, 23.276], [9.077, 6.044, 24.756], [5.579, 3.242, 24.802], [1.995, 9.951, 14.97], [3.39, 8.207, 16.196], [3.891, 8.767, 19.144], [8.973, 10.43, 17.61], [5.541, 3.156, 21.235], [2.295, 9.243, 16.304], [7.064, 5.592, 14.865], [9.878, 6.788, 17.796], [3.163, 4.158, 13.687], [6.872, 5.389, 16.293], [7.881, 9.282, 12.983], [1.798, 1.568, 20.688], [1.851, 6.795, 18.047], [9.334, 2.428, 17.687], [2.743, 2.823, 15.985], [7.175, 2.573, 17.589], [10.015, 1.09, 17.5], [5.06, 6.884, 12.244], [6.416, 2.842, 10.519], [2.549, 10.247, 17.39], [0.876, 8.512, 16.596], [5.971, 4.048, 16.58], [8.111, 4.963, 17.153], [3.391, 5.662, 12.413], [0.596, 7.642, 17.893], [7.737, 10.256, 16.423], [9.025, 6.811, 20.328]]}, "structure_after_r2SCAN": {"cell_angstrom": [10.5, 10.5, 30.0], "elements": "O O Si O O O O O O Si Si O Si Si Si O O O Si O O O Si O O O Si Si O O Si O O O Si O Si O O Si O O O O O Si O Si O Si Si O O Si Si Si O O O O O Si O O O O Si Si O O O O Hf O O Hf Hf O O Hf O O O Hf O O O O O O O O O Hf O O O Hf Hf O O Hf O Hf O O Hf O Hf O Hf O O O Hf O Hf Hf O O O O O Hf Hf O Hf Hf Hf Hf O O O O O O Hf O O O O Hf O O O O O O O P O O O P O O O O O Zr P O P O O O O Zr P P O", "tags": "011110111000001011111011111000010110111000100010011000110110111011010101211221211111222112112222112221111222212121111222221121121111112211222222111111111111111111111111111", "positions_angstrom": [[4.499, 5.243, 8.008], [1.944, 2.456, 9.696], [3.081, 2.745, 14.518], [1.924, 7.912, 11.25], [0.842, 9.157, 9.184], [5.368, 9.921, 7.838], [5.99, 4.051, 9.71], [9.471, 0.521, 9.423], [10.209, 6.506, 10.588], [0.792, 3.009, 8.659], [7.914, 2.068, 6.384], [8.447, 5.785, 8.518], [2.76, 0.124, 5.644], [0.438, 2.083, 5.874], [8.79, 6.758, 9.798], [2.792, 8.955, 5.231], [1.517, 5.816, 12.482], [8.849, 8.3, 9.21], [0.645, 7.004, 11.836], [7.676, 6.631, 10.987], [9.949, 9.363, 11.341], [0.823, 3.657, 5.489], [2.029, 9.222, 10.294], [1.853, 0.031, 11.186], [6.476, 8.932, 11.085], [6.037, 1.482, 9.795], [1.006, 0.551, 14.809], [3.788, 9.513, 8.032], [1.086, 4.467, 7.94], [6.609, 2.054, 5.379], [2.963, 7.455, 6.062], [5.491, 6.776, 9.759], [4.731, 3.863, 5.754], [4.399, 1.872, 14.095], [4.881, 5.3, 9.541], [4.02, 1.155, 5.226], [1.752, 1.634, 11.097], [10.338, 7.721, 13.082], [5.67, 0.34, 12.478], [8.201, 5.135, 7.061], [9.337, 1.757, 5.631], [6.716, 5.608, 6.492], [0.166, 1.859, 11.553], [8.079, 3.522, 7.088], [2.84, 0.066, 7.263], [6.01, 0.874, 8.254], [5.668, 2.826, 11.844], [5.057, 2.26, 5.912], [9.622, 5.495, 6.29], [9.297, 1.785, 10.526], [4.699, 1.627, 12.529], [3.342, 8.028, 7.539], [1.396, 0.926, 5.184], [5.08, 5.308, 6.479], [9.654, 9.2, 12.929], [6.198, 7.326, 11.14], [7.493, 1.018, 7.575], [10.508, 10.28, 13.839], [3.243, 1.915, 11.83], [1.676, 6.366, 6.078], [3.721, 4.965, 10.603], [7.106, 10.148, 12.01], [9.908, 2.979, 9.46], [4.261, 6.503, 5.681], [3.485, 9.433, 9.614], [8.114, 0.774, 11.447], [0.707, 5.04, 6.428], [9.834, 9.49, 9.73], [0.707, 1.94, 7.456], [1.72, 1.86, 14.192], [5.08, 1.998, 7.525], [7.802, 1.339, 16.276], [9.369, 4.787, 23.545], [7.8, 3.974, 19.529], [3.92, 5.436, 17.628], [4.117, 2.2, 24.65], [7.617, 2.201, 24.652], [6.146, 9.956, 21.422], [5.866, 6.149, 25.025], [5.981, 10.426, 19.404], [2.493, 4.216, 21.466], [5.864, 7.384, 21.764], [0.802, 0.906, 18.759], [4.685, 7.226, 18.048], [0.613, 8.923, 23.269], [9.37, 3.345, 25.074], [4.117, 8.923, 23.266], [6.425, 6.605, 17.358], [7.941, 2.97, 10.662], [4.121, 6.201, 23.067], [8.372, 9.346, 15.704], [7.333, 1.431, 19.65], [7.611, 8.922, 23.267], [9.362, 10.035, 23.552], [7.615, 6.203, 23.067], [9.362, 0.901, 25.024], [9.382, 9.294, 21.55], [2.467, 10.539, 19.711], [5.865, 10.039, 23.555], [7.621, 3.672, 23.258], [2.366, 3.342, 25.068], [0.558, 3.037, 21.114], [3.648, 3.511, 19.331], [7.528, 8.215, 21.16], [0.67, 4.462, 19.503], [0.617, 6.203, 23.065], [5.87, 4.789, 23.543], [5.866, 0.904, 25.031], [0.614, 7.446, 24.655], [5.583, 2.002, 17.942], [4.115, 7.447, 24.655], [6.822, 8.511, 19.416], [9.361, 8.591, 25.079], [4.415, 6.351, 19.888], [9.346, 5.32, 19.334], [2.298, 9.427, 21.44], [4.045, 7.847, 21.216], [0.615, 2.2, 24.649], [2.365, 6.147, 25.021], [4.119, 3.671, 23.257], [2.365, 0.9, 25.022], [0.613, 0.952, 23.066], [6.643, 10.038, 17.471], [7.802, 2.748, 21.129], [7.612, 7.447, 24.656], [0.863, 8.747, 19.347], [0.442, 8.014, 21.296], [2.365, 10.034, 23.55], [3.974, 2.623, 21.148], [4.399, 3.492, 17.428], [4.263, 0.928, 20.043], [9.582, 1.845, 21.103], [2.156, 6.846, 20.994], [0.36, 0.965, 16.261], [4.123, 0.952, 23.068], [2.365, 8.59, 25.078], [2.669, 5.313, 19.625], [9.372, 4.386, 21.435], [7.612, 0.953, 23.068], [0.617, 3.672, 23.255], [5.862, 8.594, 25.084], [2.369, 4.786, 23.543], [9.366, 6.149, 25.023], [5.868, 3.347, 25.07], [2.271, 9.992, 15.196], [3.711, 8.314, 16.483], [4.122, 8.901, 19.432], [9.166, 10.471, 17.828], [5.82, 3.295, 21.502], [2.612, 9.349, 16.553], [7.396, 5.759, 15.139], [10.204, 6.883, 18.056], [3.289, 4.161, 13.764], [7.191, 5.509, 16.554], [8.047, 9.366, 13.106], [2.065, 1.686, 20.896], [2.175, 6.901, 18.325], [9.613, 2.46, 17.87], [3.102, 2.911, 16.118], [7.469, 2.697, 17.826], [10.248, 1.095, 17.696], [5.173, 6.78, 12.295], [6.454, 2.828, 10.512], [2.862, 10.381, 17.616], [1.194, 8.611, 16.874], [6.277, 4.167, 16.801], [8.421, 5.047, 17.414], [3.468, 5.615, 12.425], [0.919, 7.739, 18.162], [7.908, 10.338, 16.661], [9.305, 6.93, 20.579]]}, "run_times": ["melt and quench of 2 cells with the learned potential PET-MAD, 64 runs (171 atoms): 2,041 to 5,690 s each on 4 vCPUs (AMD EPYC, Intel Xeon).", "r²SCAN relaxation, 128 runs (171 atoms): 149 to 889 s each on 16 vCPUs (AMD EPYC, Intel Xeon).", "HSE06 single point, 4 runs (171 atoms): 454 to 640 s each on 16 vCPUs (AMD EPYC, Intel Xeon)."]}